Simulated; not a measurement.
{"formula": "LaGaZrO5", "space_group": "C2/c", "property": "dielectric response", "method": {"name": "r²SCAN perturbation theory, at 0 K", "program": "dft"}, "notes": ["The indices and the reflectance, at normal incidence, hold well below the gap and above the vibrations, and the polarisability is by Clausius and Mossotti's relation. A single permittivity is a mean over directions, and the single index and the reflectance follow from the mean electronic permittivity. The principal indices are listed lowest first, and the birefringence is their spread.", "Tensors have x along a and y in the plane of a and b, and a Born tensor is that of the atom at its site's listed position, with a row for each direction of the field. An element's sites are numbered in the structure's order.", "The listed frequencies are harmonic, at Γ and transverse, with each degenerate set given once, and a negative one is imaginary. Stability away from Γ wasn't calculated.", "The remaining notes are on the crystal's structure and ground state.", "The gap in r²SCAN is typically 20 to 30% too narrow, by our tests."], "caution": "Some of these results are doubtful; see the notes after them.", "structure": {"cell": {"a": 6.886, "b": 9.394, "c": 7.479, "beta": 112.22}, "sites": [["La", "4e", 0, 0.3339, 0.25], ["Ga", "4e", 0, 0.6803, 0.25], ["Zr", "4a", 0, 0, 0], ["O", "4e", 0, 0.0851, 0.25], ["O", "8f", 0.111, 0.2068, 0.6109], ["O", "8f", 0.1817, 0.4455, 0.9234]], "relaxed_in": "r²SCAN", "starting_structure": "a calculated one from the Alexandria database"}, "values": {"static_permittivity": null, "electronic_permittivity": 4.05, "ionic_permittivity": null, "refractive_index": 2.01, "principal_refractive_indices": [1.967, 2.023, 2.048], "birefringence": 0.081, "reflectance_below_the_gap": 0.113, "electronic_polarisability_Å3_per_formula_unit": 13.5, "static_permittivity_tensor": null, "electronic_permittivity_tensor": [[3.97, 0, 0.11], [0, 4.19, 0], [0.11, 0, 3.99]], "born_charges_e": [{"site": "La", "mean": 4.12, "tensor": [[3.96, 0, 0.67], [0, 4.8, 0], [0.62, 0, 3.61]]}, {"site": "Ga", "mean": 2.92, "tensor": [[2.76, 0, 0.13], [0, 3.28, 0], [-0.26, 0, 2.71]]}, {"site": "Zr", "mean": 5.47, "tensor": [[5.52, -0.38, -0.31], [-0.4, 5.08, 0.52], [0.2, 0.68, 5.83]]}, {"site": "O1", "mean": -2.88, "tensor": [[-1.69, 0, 1.09], [0, -2.95, 0], [1.09, 0, -4.0]]}, {"site": "O2", "mean": -2.4, "tensor": [[-2.3, 0.19, -0.07], [0.03, -2.76, -0.48], [-0.12, -0.46, -2.13]]}, {"site": "O3", "mean": -2.42, "tensor": [[-2.97, -0.35, -0.72], [-0.39, -2.35, -0.02], [-0.7, -0.06, -1.95]]}], "infrared_active_frequencies_cm-1": [21, 103, 111, 154, 169, 178, 194, 232, 234, 253, 258, 275, 275, 329, 341, 364, 372, 378, 488, 529, 571, 606, 641, 718], "permittivity_that_each_adds": null, "other_optical_frequencies_cm-1": [-19, 102, 118, 134, 168, 195, 204, 242, 256, 314, 326, 381, 400, 403, 438, 504, 606, 628, 644, 749, 800], "highest_polar_longitudinal_frequency_cm-1": 732}, "ground_state": {"method": "r²SCAN", "program": "dft", "energy_above_hull_meV_per_atom": 33, "magnetic_order": "none"}, "notes_on_the_results": {"notes": ["The static permittivity is too unsure to count as a result. It rests on a polar vibration so soft, at 21 cm⁻¹, that a small error in the forces would change it by more than a fifth. As calculated, the static permittivity would be 17.7 along b, and from 23.2 to 144 in the plane of a and c, with a mean of 61.6.", "The lowest optical vibration's kinetic energy is 84% La and 15% O, and the highest one's 97% O.", "By site, the lowest vibration's kinetic energy is 84% La and 11% O3.", "The lowest vibration at Γ, at 19i cm⁻¹, is too near zero to tell whether the crystal would distort.", "The structure's symmetry forbids piezoelectricity."], "on_the_method": {"known_error": "In our tests against measurements, in r²SCAN, electronic permittivities under 5, in transition metals' compounds, were typically 10% off (4 crystals)."}}, "run_times": {"this_property": ["r²SCAN DFPT Γ-point phonons, permittivity and Born charges with their ground state (16 atoms, 45 k-points, further k-points of its own for the field's response): 43 s on 16 vCPUs (Intel Xeon)."]}}